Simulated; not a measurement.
{"material": "amorphous TaYO₄ on GaSb", "family": "amorphous insulators on silicon, germanium and other cubic channels", "design": {"channel": "GaSb", "host": "Y", "guest": "Ta", "share": 0.5, "nitrogen": 0}, "what": "one periodic stack of amorphous TaYO₄ and GaSb(001), with two interfaces", "formula": "Ga48Ta25Y25O112Sb40", "method": "A stack is periodic, with two abrupt interfaces on GaSb(001), and has no native oxide, interlayer, hydrogen or fixed charge. Both of the channel's faces end in Ga. The insulator has just enough extra anions to take the electrons of the faces' cut bonds. The insulator was melted and quenched between the faces by the learned potential PET-MAD, with every mass set to 25 u, under restraints that keep the channel whole, its back bonds free of anions, the anions apart and the film unpolarised. Then r²SCAN relaxed it for up to about eight steps at one k-point, with the channel's inner planes held, and lined up the two sides by the potentials at their atoms. The insulator's edges are medians over 6 cells of the glass alone, which PET-MAD quenched and r²SCAN relaxed. They are from PBE0 with 1/ε∞ of exact exchange, in one snapshot of PET-MAD's zero-point and 300 K vibrations. The channel's edges are HSE06's at r²SCAN's lattice, with the valence edge raised as spin–orbit coupling raises r²SCAN's. The code is our DFT code, but for the channel's lattice and spin–orbit shift and the glass's ε∞, which are VASP's.", "check_against_measurements": {"summary": "This method failed its check, against internal photoemission from one group on 12 channels and photoemission from seven groups on silicon. Between channels, a change in the insulator's conduction edge over the channel's valence edge was 0.68 eV off (root mean square), where 0.5 was allowed and predicting no change gives 0.70. A change of insulator was 0.69 eV off for electrons, against 0.64, and 0.87 for holes, against 0.92. Without silica, both were about twice as far off as predicting no change. Against internal photoemission, the conduction edges of insulators other than silica lay 0.5 eV too low on silicon, on average, and 0.5 eV too high on germanium. Barriers for holes were 0.7 eV too high on average, and Al₂O₃'s and HfO₂'s on silicon 0.9 to 2.3 eV too high. Nine of the alloy channels weren't compared, SiGe among them. The channel's gap, which the barrier for electrons subtracts, is unchecked, as are the density, the permittivity and the bonds.", "properties": {}}, "caveats": ["The potential feels no long-range field, and it sets where the ions near the interface end up, and so the interface's dipole. Melting eight pairs again in r²SCAN moved their mean barriers by up to 0.7 eV, and the standard errors leave that out.", "A stack has a gap if r²SCAN gives it over 0.3 eV at its one k-point. The others are averaged in, and the mean is unsound if they are the majority.", "By our own rule, a cell is partly crystallised if its cations' strongest Bragg peak is over half a perfect crystal's. Glassy ones have 0.15 to 0.4 of it, and some lie between.", "The hybrid's gaps of these glasses can miss those of real films by about 2 eV either way. Silica's is 9.9 eV against a measured 8.9 (Afanas'ev and Stesmans, 2000)."], "this_stack": {"electron_barrier_ev": 2.191, "hole_barrier_ev": 3.222, "r2scan_gap_at_one_k_point_ev": 1.021}, "mean_of_all_stacks": {"electron_barrier_ev": 1.841, "hole_barrier_ev": 3.574, "percent_with_a_gap": 100.0}, "partly_crystallised": false, "strongest_bragg_peak_of_the_cations": 0.18, "mean_atom_of_the_channel_faces": {"bonds_to_insulator_anions": 2.0, "bonds_to_insulator_cations": 0.062, "bonds_along_the_face": 0.0, "share_with_under_four_bonds": 0.062}, "largest_force_left_ev_angstrom": 0.313, "quench_ps": 14.1, "structure_from_learned_potential": {"lattice_angstrom": [[12.272, 0.0, 0.0], [0.0, 12.272, 0.0], [0.0, 0.0, 33.159]], "sites_fractional": [["Ga", 0.039, 0.0324, 0.4651], ["Ga", 0.2013, 0.266, 0.4646], ["Ga", 0.0066, 0.5324, 0.4504], ["Ga", 0.205, 0.7171, 0.4638], ["Ga", 0.5307, 0.0188, 0.4808], ["Ga", 0.7594, 0.1659, 0.4689], ["Ga", 0.5101, 0.5262, 0.4536], ["Ga", 0.7067, 0.7317, 0.4713], ["Sb", 0.1127, 0.3832, 0.4089], ["Sb", 0.3752, 0.1373, 0.428], ["Sb", 0.1264, 0.8767, 0.419], ["Sb", 0.3628, 0.6349, 0.4147], ["Sb", 0.6352, 0.3624, 0.4241], ["Sb", 0.8882, 0.1099, 0.4119], ["Sb", 0.6085, 0.8763, 0.4227], ["Sb", 0.8545, 0.6427, 0.4162], ["Ga", 0.9959, 0.2483, 0.3668], ["Ga", 0.259, 0.0055, 0.3746], ["Ga", 0.9961, 0.7545, 0.3712], ["Ga", 0.2529, 0.5007, 0.3681], ["Ga", 0.5018, 0.2529, 0.3747], ["Ga", 0.7431, 0.99, 0.3714], ["Ga", 0.4982, 0.7535, 0.3705], ["Ga", 0.746, 0.4946, 0.3728], ["Sb", 0.125, 0.125, 0.3238], ["Sb", 0.375, 0.375, 0.3238], ["Sb", 0.125, 0.625, 0.3238], ["Sb", 0.375, 0.875, 0.3238], ["Sb", 0.625, 0.125, 0.3238], ["Sb", 0.875, 0.375, 0.3238], ["Sb", 0.625, 0.625, 0.3238], ["Sb", 0.875, 0.875, 0.3238], ["Ga", 0.0, 0.0, 0.2776], ["Ga", 0.25, 0.25, 0.2776], ["Ga", 0.0, 0.5, 0.2776], ["Ga", 0.25, 0.75, 0.2776], ["Ga", 0.5, 0.0, 0.2776], ["Ga", 0.75, 0.25, 0.2776], ["Ga", 0.5, 0.5, 0.2776], ["Ga", 0.75, 0.75, 0.2776], ["Sb", 0.125, 0.375, 0.2313], ["Sb", 0.375, 0.125, 0.2313], ["Sb", 0.125, 0.875, 0.2313], ["Sb", 0.375, 0.625, 0.2313], ["Sb", 0.625, 0.375, 0.2313], ["Sb", 0.875, 0.125, 0.2313], ["Sb", 0.625, 0.875, 0.2313], ["Sb", 0.875, 0.625, 0.2313], ["Ga", 0.0, 0.25, 0.185], ["Ga", 0.25, 0.0, 0.185], ["Ga", 0.0, 0.75, 0.185], ["Ga", 0.25, 0.5, 0.185], ["Ga", 0.5, 0.25, 0.185], ["Ga", 0.75, 0.0, 0.185], ["Ga", 0.5, 0.75, 0.185], ["Ga", 0.75, 0.5, 0.185], ["Sb", 0.125, 0.125, 0.1388], ["Sb", 0.375, 0.375, 0.1388], ["Sb", 0.125, 0.625, 0.1388], ["Sb", 0.375, 0.875, 0.1388], ["Sb", 0.625, 0.125, 0.1388], ["Sb", 0.875, 0.375, 0.1388], ["Sb", 0.625, 0.625, 0.1388], ["Sb", 0.875, 0.875, 0.1388], ["Ga", 0.0104, 0.999, 0.092], ["Ga", 0.254, 0.2419, 0.0898], ["Ga", 0.991, 0.5096, 0.094], ["Ga", 0.2484, 0.7503, 0.0945], ["Ga", 0.5026, 0.0016, 0.0886], ["Ga", 0.7521, 0.2471, 0.091], ["Ga", 0.503, 0.4994, 0.0932], ["Ga", 0.7487, 0.7479, 0.0926], ["Sb", 0.1209, 0.3855, 0.0526], ["Sb", 0.3761, 0.1163, 0.0362], ["Sb", 0.1406, 0.8751, 0.0454], ["Sb", 0.3773, 0.6303, 0.0501], ["Sb", 0.6206, 0.3737, 0.0451], ["Sb", 0.8963, 0.1348, 0.0471], ["Sb", 0.6349, 0.8716, 0.0441], ["Sb", 0.8681, 0.6259, 0.0433], ["Ga", 0.9928, 0.2936, 0.9996], ["Ga", 0.2955, 0.9436, 0.9875], ["Ga", 0.9774, 0.7828, 0.0059], ["Ga", 0.2549, 0.4971, 0.008], ["Ga", 0.4632, 0.2909, 0.9963], ["Ga", 0.8002, 0.9776, 0.0071], ["Ga", 0.4944, 0.7507, 0.0002], ["Ga", 0.761, 0.477, 0.9975], ["Y", 0.3816, 0.5722, 0.9199], ["Ta", 0.5866, 0.363, 0.796], ["Y", 0.9809, 0.6737, 0.7508], ["Y", 0.0146, 0.1484, 0.5497], ["Ta", 0.1723, 0.6668, 0.8405], ["O", 0.935, 0.3316, 0.7896], ["O", 0.3995, 0.427, 0.668], ["O", 0.6876, 0.036, 0.5831], ["O", 0.179, 0.2545, 0.8811], ["Ta", 0.6107, 0.9487, 0.7533], ["O", 0.461, 0.0131, 0.5305], ["O", 0.0941, 0.7512, 0.8017], ["O", 0.7168, 0.4353, 0.7999], ["O", 0.8817, 0.4995, 0.573], ["Ta", 0.6304, 0.6559, 0.9179], ["O", 0.3191, 0.404, 0.9004], ["O", 0.435, 0.5116, 0.5052], ["O", 0.4199, 0.9709, 0.8685], ["Ta", 0.7261, 0.7357, 0.8183], ["Ta", 0.8378, 0.9771, 0.8527], ["O", 0.0363, 0.7451, 0.9574], ["O", 0.7297, 0.8717, 0.8537], ["Ta", 0.2516, 0.1242, 0.63], ["O", 0.3411, 0.0102, 0.6434], ["O", 0.0732, 0.5648, 0.8579], ["Y", 0.5461, 0.1211, 0.8459], ["O", 0.5115, 0.6369, 0.9636], ["Y", 0.0729, 0.4777, 0.5385], ["O", 0.0405, 0.5133, 0.779], ["Ta", 0.3442, 0.4117, 0.5399], ["O", 0.5403, 0.5182, 0.893], ["O", 0.53, 0.9741, 0.8012], ["Ta", 0.3619, 0.9281, 0.8111], ["O", 0.6078, 0.3797, 0.6694], ["O", 0.253, 0.5824, 0.7911], ["O", 0.3499, 0.7802, 0.8123], ["O", 0.8895, 0.8483, 0.5814], ["O", 0.6514, 0.6289, 0.5695], ["O", 0.7305, 0.06, 0.7472], ["O", 0.5426, 0.3718, 0.7422], ["Y", 0.2678, 0.0724, 0.8881], ["Y", 0.8248, 0.6825, 0.5727], ["Y", 0.6318, 0.7562, 0.6696], ["Y", 0.4073, 0.9233, 0.6953], ["O", 0.325, 0.3671, 0.986], ["O", 0.9691, 0.362, 0.875], ["Y", 0.8934, 0.8541, 0.645], ["O", 0.0216, 0.7465, 0.6686], ["Y", 0.3266, 0.1285, 0.5335], ["O", 0.5217, 0.6173, 0.6632], ["O", 0.6992, 0.5082, 0.9464], ["Y", 0.8302, 0.3647, 0.5274], ["O", 0.5986, 0.6751, 0.8025], ["O", 0.146, 0.7541, 0.8861], ["O", 0.2435, 0.5607, 0.5536], ["Ta", 0.7746, 0.4514, 0.7064], ["O", 0.1508, 0.677, 0.7272], ["Y", 0.0759, 0.6045, 0.9248], ["O", 0.2226, 0.5442, 0.9561], ["Ta", 0.2579, 0.5664, 0.7348], ["O", 0.7702, 0.31, 0.7294], ["O", 0.0674, 0.4617, 0.6204], ["Y", 0.8126, 0.9559, 0.5398], ["O", 0.1337, 0.1455, 0.49], ["O", 0.2112, 0.3693, 0.5092], ["O", 0.6616, 0.7892, 0.9405], ["O", 0.7323, 0.0774, 0.9732], ["Ta", 0.6114, 0.3849, 0.9066], ["O", 0.2947, 0.3738, 0.5915], ["O", 0.3102, 0.61, 0.8634], ["O", 0.9042, 0.2134, 0.9215], ["O", 0.1721, 0.3149, 0.7949], ["O", 0.3435, 0.9615, 0.7578], ["O", 0.7846, 0.293, 0.5911], ["O", 0.6673, 0.4246, 0.5232], ["Y", 0.4698, 0.3144, 0.623], ["Ta", 0.8653, 0.3824, 0.9184], ["O", 0.1937, 0.4327, 0.7232], ["Y", 0.3079, 0.3337, 0.8376], ["O", 0.8348, 0.4453, 0.6541], ["O", 0.8883, 0.0833, 0.5908], ["O", 0.0405, 0.2809, 0.7135], ["Ta", 0.2439, 0.3133, 0.9374], ["O", 0.6042, 0.6194, 0.4852], ["Ta", 0.1725, 0.7296, 0.6678], ["O", 0.5753, 0.305, 0.8604], ["O", 0.6247, 0.2128, 0.7915], ["O", 0.9648, 0.8583, 0.7489], ["O", 0.8495, 0.1974, 0.5113], ["O", 0.4237, 0.8653, 0.9713], ["O", 0.7778, 0.7236, 0.6349], ["Y", 0.5166, 0.0213, 0.6029], ["O", 0.3778, 0.1778, 0.8447], ["O", 0.2512, 0.5921, 0.6712], ["O", 0.6741, 0.0587, 0.4908], ["O", 0.2239, 0.951, 0.9398], ["O", 0.5157, 0.3322, 0.9457], ["O", 0.4047, 0.2829, 0.5229], ["O", 0.0842, 0.0717, 0.9016], ["O", 0.9706, 0.002, 0.5123], ["Ta", 0.9321, 0.3952, 0.6135], ["O", 0.2213, 0.9759, 0.8297], ["O", 0.5996, 0.172, 0.6349], ["O", 0.9307, 0.1191, 0.7389], ["O", 0.5082, 0.7242, 0.8907], ["Ta", 0.5178, 0.4954, 0.695], ["O", 0.9934, 0.3239, 0.5612], ["O", 0.0928, 0.3039, 0.9542], ["O", 0.5447, 0.8321, 0.7265], ["O", 0.868, 0.3693, 0.9813], ["O", 0.7688, 0.8877, 0.6971], ["Y", 0.6396, 0.2041, 0.7037], ["O", 0.6643, 0.5544, 0.7156], ["Y", 0.8872, 0.4794, 0.8248], ["O", 0.886, 0.5293, 0.7278], ["O", 0.9686, 0.1483, 0.8376], ["O", 0.7253, 0.6622, 0.8718], ["Ta", 0.9811, 0.159, 0.6831], ["O", 0.9736, 0.8982, 0.8599], ["O", 0.2967, 0.2478, 0.657], ["Ta", 0.7615, 0.1537, 0.6123], ["Y", 0.4334, 0.6165, 0.8126], ["Ta", 0.5776, 0.5323, 0.5387], ["Ta", 0.1817, 0.6981, 0.5589], ["O", 0.8025, 0.1517, 0.6679], ["Ta", 0.0661, 0.3688, 0.762], ["Y", 0.2229, 0.4147, 0.6524], ["O", 0.4519, 0.4333, 0.8142], ["O", 0.1831, 0.1178, 0.5772], ["O", 0.8537, 0.0086, 0.9098], ["O", 0.753, 0.1141, 0.8521], ["Y", 0.0596, 0.9231, 0.8038], ["O", 0.609, 0.0619, 0.9065], ["O", 0.8818, 0.9961, 0.797], ["O", 0.9677, 0.2568, 0.6385], ["O", 0.9123, 0.9044, 0.9827], ["O", 0.2296, 0.7804, 0.5151], ["O", 0.2054, 0.7566, 0.6103], ["Y", 0.05, 0.9004, 0.9229], ["O", 0.3113, 0.1831, 0.94], ["O", 0.3916, 0.158, 0.5933], ["O", 0.9508, 0.4523, 0.4921], ["O", 0.727, 0.8505, 0.7756], ["O", 0.5304, 0.8851, 0.6439], ["O", 0.1175, 0.6016, 0.4793], ["O", 0.0383, 0.6591, 0.5575], ["O", 0.5382, 0.0502, 0.7172], ["O", 0.1186, 0.1108, 0.6617], ["O", 0.4858, 0.4489, 0.5753], ["Y", 0.5257, 0.8923, 0.915], ["Ta", 0.0257, 0.2048, 0.8836], ["Y", 0.8239, 0.1878, 0.7888], ["O", 0.7209, 0.279, 0.9291], ["O", 0.7683, 0.7853, 0.5168], ["Ta", 0.7479, 0.1226, 0.9214], ["O", 0.25, 0.8401, 0.6881], ["O", 0.7641, 0.4244, 0.8782], ["O", 0.9276, 0.5166, 0.9293], ["Ta", 0.8636, 0.9668, 0.7327], ["O", 0.4135, 0.569, 0.7374], ["O", 0.9479, 0.9965, 0.683], ["O", 0.8497, 0.6563, 0.8015]]}, "structure_after_r2scan": {"lattice_angstrom": [[12.272, 0.0, 0.0], [0.0, 12.272, 0.0], [0.0, 0.0, 33.159]], "sites_fractional": [["Ga", 0.0334, 0.025, 0.4616], ["Ga", 0.1948, 0.2599, 0.4628], ["Ga", 0.0064, 0.5327, 0.4586], ["Ga", 0.2069, 0.7211, 0.4635], ["Ga", 0.5217, 0.0178, 0.4758], ["Ga", 0.753, 0.1677, 0.4667], ["Ga", 0.5056, 0.5173, 0.4526], ["Ga", 0.7034, 0.7182, 0.4709], ["Sb", 0.105, 0.3866, 0.4108], ["Sb", 0.3714, 0.1377, 0.4252], ["Sb", 0.1278, 0.8751, 0.4171], ["Sb", 0.3615, 0.6319, 0.4151], ["Sb", 0.6337, 0.3594, 0.4232], ["Sb", 0.8851, 0.1097, 0.4106], ["Sb", 0.6081, 0.8698, 0.4231], ["Sb", 0.8563, 0.6355, 0.4182], ["Ga", 0.9956, 0.2486, 0.3669], ["Ga", 0.2587, 0.0055, 0.3734], ["Ga", 0.9939, 0.7517, 0.3715], ["Ga", 0.2493, 0.4978, 0.3688], ["Ga", 0.5011, 0.2525, 0.3734], ["Ga", 0.7412, 0.9862, 0.3714], ["Ga", 0.4965, 0.7508, 0.3703], ["Ga", 0.7459, 0.4929, 0.3728], ["Sb", 0.125, 0.125, 0.3238], ["Sb", 0.375, 0.375, 0.3238], ["Sb", 0.125, 0.625, 0.3238], ["Sb", 0.375, 0.875, 0.3238], ["Sb", 0.625, 0.125, 0.3238], ["Sb", 0.875, 0.375, 0.3238], ["Sb", 0.625, 0.625, 0.3238], ["Sb", 0.875, 0.875, 0.3238], ["Ga", 0.0, 0.0, 0.2776], ["Ga", 0.25, 0.25, 0.2776], ["Ga", 0.0, 0.5, 0.2776], ["Ga", 0.25, 0.75, 0.2776], ["Ga", 0.5, 0.0, 0.2776], ["Ga", 0.75, 0.25, 0.2776], ["Ga", 0.5, 0.5, 0.2776], ["Ga", 0.75, 0.75, 0.2776], ["Sb", 0.125, 0.375, 0.2313], ["Sb", 0.375, 0.125, 0.2313], ["Sb", 0.125, 0.875, 0.2313], ["Sb", 0.375, 0.625, 0.2313], ["Sb", 0.625, 0.375, 0.2313], ["Sb", 0.875, 0.125, 0.2313], ["Sb", 0.625, 0.875, 0.2313], ["Sb", 0.875, 0.625, 0.2313], ["Ga", 0.0, 0.25, 0.185], ["Ga", 0.25, 0.0, 0.185], ["Ga", 0.0, 0.75, 0.185], ["Ga", 0.25, 0.5, 0.185], ["Ga", 0.5, 0.25, 0.185], ["Ga", 0.75, 0.0, 0.185], ["Ga", 0.5, 0.75, 0.185], ["Ga", 0.75, 0.5, 0.185], ["Sb", 0.125, 0.125, 0.1388], ["Sb", 0.375, 0.375, 0.1388], ["Sb", 0.125, 0.625, 0.1388], ["Sb", 0.375, 0.875, 0.1388], ["Sb", 0.625, 0.125, 0.1388], ["Sb", 0.875, 0.375, 0.1388], ["Sb", 0.625, 0.625, 0.1388], ["Sb", 0.875, 0.875, 0.1388], ["Ga", 0.0115, 0.9998, 0.0916], ["Ga", 0.2556, 0.2394, 0.0898], ["Ga", 0.9907, 0.5097, 0.0938], ["Ga", 0.2496, 0.7496, 0.0939], ["Ga", 0.5033, 0.0017, 0.0881], ["Ga", 0.7514, 0.2478, 0.0909], ["Ga", 0.5042, 0.499, 0.0926], ["Ga", 0.7484, 0.7477, 0.0921], ["Sb", 0.1158, 0.3776, 0.0526], ["Sb", 0.3784, 0.118, 0.0342], ["Sb", 0.1422, 0.8762, 0.0444], ["Sb", 0.3777, 0.6276, 0.0487], ["Sb", 0.6235, 0.3756, 0.0429], ["Sb", 0.8942, 0.1348, 0.0464], ["Sb", 0.635, 0.8718, 0.0431], ["Sb", 0.8687, 0.6256, 0.0421], ["Ga", 0.9877, 0.2907, 0.9977], ["Ga", 0.2964, 0.9457, 0.9861], ["Ga", 0.9784, 0.7833, 0.0053], ["Ga", 0.2477, 0.4921, 0.01], ["Ga", 0.4658, 0.2972, 0.9937], ["Ga", 0.7994, 0.9787, 0.0058], ["Ga", 0.4947, 0.7517, 0.9986], ["Ga", 0.7638, 0.478, 0.9945], ["Y", 0.3879, 0.5354, 0.9308], ["Ta", 0.5852, 0.3538, 0.7921], ["Y", 0.004, 0.6664, 0.7504], ["Y", 0.0086, 0.1319, 0.5463], ["Ta", 0.198, 0.6685, 0.8437], ["O", 0.9428, 0.3223, 0.7827], ["O", 0.3941, 0.4147, 0.66], ["O", 0.6841, 0.0059, 0.5783], ["O", 0.1785, 0.2496, 0.8805], ["Ta", 0.6115, 0.9331, 0.7523], ["O", 0.4516, 0.9972, 0.5251], ["O", 0.1114, 0.7405, 0.8021], ["O", 0.7247, 0.4201, 0.7884], ["O", 0.8663, 0.4758, 0.5822], ["Ta", 0.6386, 0.6632, 0.9159], ["O", 0.315, 0.3941, 0.8994], ["O", 0.4293, 0.4972, 0.5034], ["O", 0.4211, 0.9693, 0.8665], ["Ta", 0.7406, 0.7307, 0.8187], ["Ta", 0.8403, 0.9779, 0.8515], ["O", 0.0373, 0.7444, 0.9568], ["O", 0.7346, 0.8708, 0.8514], ["Ta", 0.2607, 0.1012, 0.6247], ["O", 0.346, 0.984, 0.6381], ["O", 0.1066, 0.5576, 0.858], ["Y", 0.5445, 0.1165, 0.8445], ["O", 0.5158, 0.642, 0.9598], ["Y", 0.0725, 0.4475, 0.5484], ["O", 0.0787, 0.4979, 0.7731], ["Ta", 0.3357, 0.3983, 0.5383], ["O", 0.5449, 0.5265, 0.8884], ["O", 0.5302, 0.9605, 0.8002], ["Ta", 0.3652, 0.9126, 0.8107], ["O", 0.5874, 0.3422, 0.6657], ["O", 0.2837, 0.5617, 0.7994], ["O", 0.3494, 0.7652, 0.8196], ["O", 0.8964, 0.8259, 0.5819], ["O", 0.6482, 0.6096, 0.5691], ["O", 0.7316, 0.0414, 0.7458], ["O", 0.5332, 0.3634, 0.7405], ["Y", 0.2681, 0.0689, 0.8858], ["Y", 0.8251, 0.6606, 0.572], ["Y", 0.6364, 0.7366, 0.6665], ["Y", 0.4149, 0.9004, 0.6912], ["O", 0.326, 0.3696, 0.9826], ["O", 0.9697, 0.3588, 0.87], ["Y", 0.9048, 0.8253, 0.6459], ["O", 0.025, 0.7184, 0.6779], ["Y", 0.3146, 0.1087, 0.5278], ["O", 0.5339, 0.5935, 0.6585], ["O", 0.706, 0.511, 0.9424], ["Y", 0.8259, 0.3535, 0.5307], ["O", 0.6169, 0.6603, 0.8041], ["O", 0.148, 0.7587, 0.8854], ["O", 0.2355, 0.5496, 0.5528], ["Ta", 0.7818, 0.4313, 0.7204], ["O", 0.1764, 0.6634, 0.729], ["Y", 0.0848, 0.607, 0.9232], ["O", 0.2188, 0.5429, 0.9587], ["Ta", 0.263, 0.5443, 0.7435], ["O", 0.7637, 0.2776, 0.7294], ["O", 0.0564, 0.4254, 0.6236], ["Y", 0.8181, 0.9303, 0.5399], ["O", 0.1314, 0.1352, 0.488], ["O", 0.2006, 0.3615, 0.5076], ["O", 0.6645, 0.7939, 0.9409], ["O", 0.7334, 0.0816, 0.9717], ["Ta", 0.6171, 0.3907, 0.9027], ["O", 0.2757, 0.3572, 0.5884], ["O", 0.3243, 0.6145, 0.8773], ["O", 0.9031, 0.2161, 0.9187], ["O", 0.1756, 0.2858, 0.7963], ["O", 0.3497, 0.9276, 0.7563], ["O", 0.7797, 0.2731, 0.5946], ["O", 0.6614, 0.4083, 0.5222], ["Y", 0.4634, 0.2909, 0.6186], ["Ta", 0.8682, 0.3866, 0.9139], ["O", 0.2165, 0.4052, 0.7252], ["Y", 0.3091, 0.3352, 0.8368], ["O", 0.8477, 0.4173, 0.6683], ["O", 0.883, 0.0635, 0.5861], ["O", 0.0672, 0.2571, 0.7112], ["Ta", 0.2405, 0.302, 0.9362], ["O", 0.6, 0.6073, 0.4854], ["Ta", 0.1759, 0.6999, 0.6652], ["O", 0.581, 0.3034, 0.859], ["O", 0.6144, 0.2029, 0.79], ["O", 0.9714, 0.8467, 0.7505], ["O", 0.848, 0.1933, 0.5085], ["O", 0.4256, 0.8678, 0.97], ["O", 0.7851, 0.7016, 0.6344], ["Y", 0.5122, 0.9949, 0.5955], ["O", 0.3797, 0.1803, 0.8449], ["O", 0.2301, 0.5602, 0.6659], ["O", 0.6578, 0.0704, 0.4871], ["O", 0.2253, 0.9508, 0.9383], ["O", 0.5136, 0.3596, 0.9437], ["O", 0.3895, 0.2673, 0.5205], ["O", 0.0837, 0.0688, 0.8992], ["O", 0.965, 0.9882, 0.5083], ["Ta", 0.9153, 0.3688, 0.6196], ["O", 0.2267, 0.9701, 0.827], ["O", 0.5894, 0.1458, 0.6268], ["O", 0.9342, 0.1029, 0.7365], ["O", 0.5328, 0.7364, 0.8827], ["Ta", 0.5131, 0.4712, 0.6892], ["O", 0.9821, 0.3005, 0.5654], ["O", 0.0915, 0.2939, 0.954], ["O", 0.5539, 0.8145, 0.7242], ["O", 0.8702, 0.3727, 0.9768], ["O", 0.7798, 0.8641, 0.6958], ["Y", 0.6364, 0.1793, 0.6968], ["O", 0.6663, 0.5228, 0.7121], ["Y", 0.889, 0.4707, 0.817], ["O", 0.8869, 0.5172, 0.7439], ["O", 0.9656, 0.1423, 0.8359], ["O", 0.7436, 0.6647, 0.8733], ["Ta", 0.0016, 0.133, 0.6832], ["O", 0.9745, 0.8964, 0.8603], ["O", 0.3068, 0.2223, 0.6536], ["Ta", 0.7523, 0.125, 0.6091], ["Y", 0.4597, 0.6135, 0.8322], ["Ta", 0.5719, 0.5165, 0.5378], ["Ta", 0.1623, 0.6816, 0.5539], ["O", 0.7776, 0.1102, 0.6638], ["Ta", 0.0851, 0.3471, 0.7599], ["Y", 0.2185, 0.3857, 0.6543], ["O", 0.4623, 0.43, 0.8149], ["O", 0.1773, 0.0968, 0.5749], ["O", 0.8522, 0.0118, 0.9088], ["O", 0.7517, 0.1123, 0.8498], ["Y", 0.0636, 0.9097, 0.805], ["O", 0.6079, 0.063, 0.9055], ["O", 0.8842, 0.9876, 0.7958], ["O", 0.9551, 0.2216, 0.6419], ["O", 0.9116, 0.9042, 0.9819], ["O", 0.2211, 0.7794, 0.516], ["O", 0.1764, 0.7342, 0.6072], ["Y", 0.0512, 0.8988, 0.9231], ["O", 0.3131, 0.1749, 0.9393], ["O", 0.3866, 0.1354, 0.5873], ["O", 0.9515, 0.4506, 0.5003], ["O", 0.7344, 0.8399, 0.7737], ["O", 0.5361, 0.8644, 0.6405], ["O", 0.1179, 0.6117, 0.4826], ["O", 0.021, 0.6305, 0.557], ["O", 0.5385, 0.0307, 0.7154], ["O", 0.1343, 0.0841, 0.6613], ["O", 0.4762, 0.4298, 0.5727], ["Y", 0.5278, 0.895, 0.9142], ["Ta", 0.0241, 0.2012, 0.8812], ["Y", 0.8248, 0.177, 0.7846], ["O", 0.7193, 0.2837, 0.9267], ["O", 0.7677, 0.7651, 0.517], ["Ta", 0.7474, 0.1249, 0.9199], ["O", 0.2729, 0.8019, 0.6805], ["O", 0.7665, 0.4268, 0.8726], ["O", 0.9357, 0.5167, 0.9237], ["Ta", 0.8655, 0.9489, 0.732], ["O", 0.4076, 0.5489, 0.7282], ["O", 0.9538, 0.9765, 0.6819], ["O", 0.868, 0.6551, 0.8039]]}, "definitions": "The barrier for holes is the channel's valence edge less the insulator's, and that for electrons is the insulator's conduction edge less the channel's. By our own rule, the glass's valence edge passes over one filled level for every 20 anions, which in oxides usually puts it 0.2 to 0.7 eV under the highest, and with nitrogen can put it further. Its conduction edge passes over up to as many empty levels that are spread over fewer than ten atoms.", "run_times": ["r²SCAN and HSE06 on the channel's crystal in our DFT code (8 atoms): 64 s on 16 vCPUs (AMD EPYC).", "melt, quench and vibrations of the glass with PET-MAD, 6 runs (96 atoms): 1,339 to 1,531 s each on 4 vCPUs (AMD EPYC).", "r²SCAN relaxation of the glass in our DFT code, 6 runs (96 atoms): 94 to 526 s each on 16 vCPUs (AMD EPYC, Intel Xeon).", "levels of the glass in our DFT code, once with HSE06 and twice with dielectric-dependent PBE0, 6 runs (96 atoms): 187 to 313 s each on 16 vCPUs (AMD EPYC, Intel Xeon).", "melt and quench of the insulator on the channel with PET-MAD, 10 runs (250 atoms): 611 to 1,445 s each on 16 vCPUs (AMD EPYC, Intel Xeon).", "r²SCAN relaxation of the stack in our DFT code, 10 runs (250 atoms): 317 to 1,042 s each on 16 vCPUs (AMD EPYC, Intel Xeon)."]}